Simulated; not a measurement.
{"material": "amorphous Al₄₄Ta₃₉Hf₁₇ oxide", "nominal_atomic_percent": {"Al": 14.79, "Hf": 5.71, "O": 66.39, "Ta": 13.11}, "how_its_cells_were_made": "The learned potential PET-MAD-S 1.6 cooled 6 melts of about 101 atoms (starting temperature 3800 to 4500 K) at 83 to 98 K/ps, with its pressure corrected to DFT's, to 45% of their starting temperature, and then to 300 K in a few ps. VASP, in r²SCAN+rVV10 without spin, then relaxed each glass's atoms and volume at 0 K. Springs kept the hot anions from pairing. So fast a quench leaves more disorder than a real glass has, and the composition may really crystallise or unmix.", "cell": "Number 4 of 6. One cell's values scatter about the glass's.", "atoms_in_the_cell": {"Al": 15, "Hf": 6, "O": 67, "Ta": 13}, "structure": {"method": "A learned potential's quench, last relaxed in r²SCAN+rVV10 by our DFT code.", "cubic_cell_side_angstrom": 10.863, "positions_angstrom": {"Al": [[1.85, 5.97, 8.37], [1.22, 3.08, 7.59], [6.44, 8.79, 1.72], [4.36, 10.67, 7.77], [7.27, 7.46, 4.41], [0.26, 6.29, 2.45], [6.39, 4.71, 8.16], [1.8, 8.49, 3.27], [8.5, 2.2, 8.55], [0.4, 4.82, 10.38], [10.06, 3.56, 1.73], [9.33, 8.73, 3.4], [8.36, 4.95, 9.98], [2.73, 6.46, 0.8], [5.27, 7.53, 6.88]], "Hf": [[3.5, 3.82, 9.96], [10.79, 0.26, 7.46], [2.69, 1.87, 5.16], [5.85, 1.94, 6.04], [10.65, 9.05, 0.51], [4.07, 4.75, 6.22]], "O": [[10.14, 3.09, 10.84], [1.36, 9.62, 7.15], [1.76, 8.66, 0.08], [5.64, 3.31, 2.37], [7.48, 6.36, 9.28], [7.15, 2.83, 4.77], [5.9, 5.84, 6.91], [6.04, 10.78, 8.15], [8.74, 8.88, 10.57], [9.24, 4.88, 5.71], [10.79, 8.41, 9.3], [8.77, 4.22, 2.69], [10.53, 2.28, 2.77], [1.81, 5.97, 10.23], [9.81, 5.91, 10.05], [4.87, 2.57, 10.66], [5.45, 3.43, 7.36], [1.89, 7.0, 2.28], [9.39, 10.46, 6.29], [2.48, 7.69, 8.27], [4.22, 0.6, 4.27], [4.1, 9.31, 6.58], [10.38, 2.15, 8.45], [4.01, 7.36, 0.11], [2.55, 2.89, 3.32], [3.09, 8.84, 4.42], [7.63, 8.51, 3.01], [9.84, 0.04, 0.76], [7.45, 1.79, 9.98], [2.31, 3.66, 6.24], [0.09, 5.63, 4.01], [1.48, 0.53, 4.19], [7.69, 1.66, 7.07], [1.24, 6.46, 6.62], [5.2, 9.21, 2.88], [1.71, 3.52, 0.04], [1.29, 1.08, 1.0], [0.68, 4.56, 8.5], [3.45, 10.31, 9.19], [0.83, 8.05, 4.78], [4.52, 3.12, 4.95], [2.25, 2.33, 8.93], [8.81, 0.18, 8.82], [3.3, 4.96, 8.21], [1.06, 9.63, 2.2], [10.14, 7.76, 2.1], [9.05, 7.64, 4.81], [7.59, 1.32, 1.47], [3.98, 1.17, 6.74], [3.72, 6.86, 6.22], [6.56, 10.04, 0.49], [6.1, 8.21, 5.44], [5.36, 5.06, 9.69], [6.44, 10.76, 5.55], [9.75, 10.38, 3.44], [5.39, 7.97, 8.59], [9.66, 6.88, 7.37], [6.56, 7.34, 0.78], [1.04, 1.6, 6.52], [7.54, 4.21, 0.43], [0.12, 5.02, 1.33], [0.75, 0.02, 9.41], [7.93, 8.72, 7.89], [3.85, 5.39, 4.16], [7.98, 3.95, 8.57], [3.54, 4.88, 1.22], [6.9, 5.8, 4.14]], "Ta": [[3.95, 4.03, 2.96], [0.32, 0.55, 2.78], [4.88, 9.8, 4.6], [8.07, 0.09, 10.8], [1.95, 9.27, 9.22], [7.65, 10.48, 7.16], [10.41, 6.44, 5.62], [9.04, 7.62, 8.97], [6.51, 2.71, 0.77], [0.81, 1.9, 10.3], [8.04, 4.36, 4.34], [5.58, 6.94, 10.11], [2.3, 8.16, 6.19]]}}, "density": {"method": "The volume that VASP's r²SCAN+rVV10 gave after the learned potential's quench.", "known_error": "It was 4% from the measured density (root mean square) in 45 oxide glasses and dense films.", "g_per_cm3": 6.35}, "thermal_conductivity": {"method": "Calculated by the harmonic theory of Allen and Feldman, in r²SCAN+rVV10 without spin, by our plane-wave PAW DFT code. That relaxed the cell's atoms again at its volume, to 0.003 eV/Å, and found its force constants by perturbation theory, at 500 eV and Γ. They were interpolated to 4×4×4 wavevectors, with the long-ranged forces of the Born charges. A mode's diffusivity sums its couplings to the others by the heat flux, and we gave that sum's delta function a Gaussian's standard deviation of 1.3 meV, which is four spacings of the lower half of the modes. The modes have Bose–Einstein statistics, and the structure is frozen at every temperature. Anharmonicity, the long free paths of sound waves, any electrons' heat and a film's interfaces are left out.", "known_error": "It usually reads low, and it failed its check on films. For about 55 bulk oxide glasses at room temperature, it gave a median 0.8 of the measured value, and 0.65 to 1.1 for eight in ten. About a quarter of those were measured as diffusivities, which we multiplied by our own heat capacities. For 19 oxide and nitride films the median was 0.8 too, but that range was 0.5 to 1.6, and it predicted the changes between one laboratory's films no better than assuming none. In–Zn and In–Ga–Zn oxides read 0.45 to 0.75, and no oxide of Hf or Zr could be checked. Other temperatures are nearly unchecked, and the cold values can be much lower still, as Si₃N₄'s was at 100 K.", "at_300_k_w_per_m_k": 0.739, "along_x_y_and_z_at_300_k_w_per_m_k": [0.729, 0.757, 0.731], "by_temperature_w_per_m_k": {"100 K": 0.353, "150 K": 0.493, "200 K": 0.599, "250 K": 0.679, "300 K": 0.739, "400 K": 0.817, "500 K": 0.863, "600 K": 0.892}}, "dielectric_response": {"method": "Perturbation theory in r²SCAN+rVV10 by our DFT code, on a shifted 2×2×2 mesh, with the ions' part from the harmonic modes at Γ. One soft mode can dominate that part in a cell.", "known_error": "These weren't themselves checked against measurements. In 356 oxide cells both constants were a median 2% above those of a method in VASP, whose static constant erred by about 25% against measured oxides. That one was 1.6 to 1.8 times too high for five of nine films with much La or Zr, and only 0.4 to 0.6 of the four highest measured constants, those of Nb₂O₅, SrTa₂O₆, LaLuO₃ and a bismuth borate.", "electronic_dielectric_constant": 3.6, "static_dielectric_constant": 14.1, "mean_born_charges_e": {"Al": 3.01, "Hf": 4.81, "O": -2.15, "Ta": 5.37}}, "run_times": ["r²SCAN+rVV10 relaxation, perturbation theory with a field and Allen–Feldman sums in our DFT code (101 atoms): 582 s on 16 vCPUs (AMD EPYC)."]}